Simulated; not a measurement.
{"formula": "SrYbCd2Bi4", "space_group": "I4mm", "property": "electric field gradients and quadrupole couplings", "method": {"name": "r²SCAN+rVV10", "program": "dft", "known_error": "In our tests on 74 crystals, 83 quadrupole couplings of various elements lay typically 10% from the measured ones, and within 25% four times in five, though small ones can be far off."}, "notes": ["The gradients are for atoms at rest. Vzz is the tensor's principal value of largest size. A coupling is the size of eQVzz/h, for the isotope's tabulated quadrupole moment Q (Stone, IAEA, INDC(NDS)-0833, 2021, and for Bi arXiv:2503.19488). A site's number counts its element's sites in the structure's order. The gradients are calculated with harder PAW data than usual, which can change the gradients at elements other than Bi by about a tenth.", "Spin–orbit coupling is left out, which can move the gradients at and beside Yb and Bi. In our tests it moved some heavy elements' by next to nothing, and Bi's in Bi₂Se₃ by over half.", "The remaining notes are on the crystal's structure and ground state.", "r²SCAN binds trivalent Yb too weakly, by about 0.6 eV for each Yb atom beyond its usual error, and divalent YbCl₂ by 0.4, in our tests against measurement."], "caution": "Some of these results are doubtful; see the notes after them.", "values": {"sites": {"Sr": {"Vzz_1e21_V_per_m2": 1.35, "asymmetry": 0.0, "isotope": "87Sr", "quadrupole_coupling_size_MHz": 9.92, "highest_NQR_line_MHz": 1.65}, "Yb": {"Vzz_1e21_V_per_m2": null}, "Cd": {"Vzz_1e21_V_per_m2": -2.39, "asymmetry": 0.13}, "Bi1": {"Vzz_1e21_V_per_m2": 39.0, "asymmetry": 0.0, "Vzz_axis": "along c", "isotope": "209Bi", "quadrupole_coupling_size_MHz": 398, "highest_NQR_line_MHz": 66.4}, "Bi2": {"Vzz_1e21_V_per_m2": 43.8, "asymmetry": 0.0, "Vzz_axis": "along c", "isotope": "209Bi", "quadrupole_coupling_size_MHz": 447, "highest_NQR_line_MHz": 74.4}, "Bi3": {"Vzz_1e21_V_per_m2": -93.4, "asymmetry": 0.42, "Vzz_axis": "along c", "isotope": "209Bi", "quadrupole_coupling_size_MHz": 953, "highest_NQR_line_MHz": 157}}}, "structure": {"cell": {"a": 4.579, "c": 22.386}, "sites": [["Sr", "2a", 0, 0, 0], ["Yb", "2a", 0, 0, 0.228], ["Cd", "4b", 0, 0.5, 0.3587], ["Bi", "2a", 0, 0, 0.4481], ["Bi", "2a", 0, 0, 0.7677], ["Bi", "4b", 0, 0.5, 0.1195]], "relaxed_in": "r²SCAN+rVV10", "starting_structure": "a calculated one from the Open Quantum Materials Database"}, "ground_state": {"method": "r²SCAN+rVV10", "program": "dft", "energy_above_hull_meV_per_atom": 5, "magnetic_order": "none"}, "notes_on_the_results": {"notes": ["In 10²¹ V/m², Vzz comes out as +1.96 (asymmetry 0.00) at Yb. That isn't given as a value, since the f shell may be partly filled, and this calculation can't be relied on for which of its orbitals are filled.", "By Löwdin's projections, Bi1's p orbital along the axis of Vzz holds 1.30 electrons, and the two across it 1.40 each on average; Bi2's p orbital along the axis of Vzz holds 1.23 electrons, and the two across it 1.35 each on average; Bi3's p orbital along the axis of Vzz holds 1.42 electrons, and the two across it 0.97 each on average. These counts move charge from anions to cations, so they compare only between sites with like neighbours, and to about 0.03 electron. In our tests such counts followed large changes of a gradient, but not always those of about 10%.", "At Sr and Cd, a coarser mesh of k-points may change the gradient by up to a quarter, or by 0.04 × 10²¹ V/m² where it is small.", "The remaining notes are on the crystal's structure and ground state.", "r²SCAN puts ytterbium's filled 4f states too high, which often closes a gap. In that functional the crystal's electrons nearly fill whole bands, so the real one may well be a semiconductor.", "Spin–orbit coupling takes the ground state's density of states at the Fermi level from 0.32 to 0.57 per eV per atom. So large a change may come from a sharp peak, and is then unreliable."]}, "run_times": {"this_property": ["r²SCAN+rVV10 single point with electric field gradients, 2 runs (8 atoms, 800 eV cutoff): 4.4 min (800 k-points) and 9.1 min (1,944 k-points) on 16 vCPUs (Intel Xeon).", "r²SCAN+rVV10 single point (8 atoms, 512 k-points): 2.0 min on 4 vCPUs (Intel Xeon).", "Together these used 3.7 vCPU-hours."]}}